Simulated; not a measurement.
{"formula": "C6H18I6N2Pb", "space_group": "P2_1/c", "property": "refractive index and optical absorption", "method": {"name": "r²SCAN with spin–orbit coupling, by independent particles, with the shift that would give HSE06's gap without the coupling, and without excitons, local fields or phonons", "program": "dft", "known_error": "In our tests it missed 15 measured gaps of compounds of Tl, Pb or Bi by 0.4 eV on average, mostly too low, and eight refractive indices were 4% too high."}, "notes": ["Each transition is smeared by 0.1 eV, which limits how well an onset is placed.", "Local fields would lower the index and the absorption most for light polarised perpendicular to its layers. In our tests on four layered semiconductors, that index less the one within the layers was 0.2 to 0.6 too high, so a large birefringence may be half the real one, and a small one many times too small or of the wrong sign.", "In our tests on five halides of Tl or Pb, HSE06's gap with the coupling was 0.4 to 1.0 eV narrower than the measured one.", "The remaining notes are on the crystal's structure and ground state.", "Without spin–orbit coupling, the gap in r²SCAN+rVV10 of a halide of Tl or Pb is typically about 10% too narrow.", "With spin–orbit coupling a gap in r²SCAN+rVV10 is usually too narrow, so it needn't be nearer the real one than the gap without."], "caution": "Some of these results are doubtful; see the notes after them.", "structure": {"cell": {"a": 13.885, "b": 8.977, "c": 8.468, "beta": 98.3}, "sites": [["N", "4e", 0.1883, 0.047, 0.6083], ["H", "4e", 0.1341, 0.5173, 0.0467], ["H", "4e", 0.1757, 0.1574, 0.5776], ["H", "4e", 0.1854, 0.0388, 0.7294], ["H", "4e", 0.2459, 0.7289, 0.0508], ["H", "4e", 0.2862, 0.0206, 0.4446], ["H", "4e", 0.3019, 0.6782, 0.2426], ["H", "4e", 0.3394, 0.0756, 0.6385], ["H", "4e", 0.4051, 0.6621, 0.5797], ["H", "4e", 0.4092, 0.6838, 0.9487], ["Pb", "2a", 0, 0, 0], ["C", "4e", 0.286, 0.0013, 0.5719], ["C", "4e", 0.3045, 0.6608, 0.1152], ["C", "4e", 0.3987, 0.7176, 0.0685], ["I", "4e", 0.0451, 0.6977, 0.8176], ["I", "4e", 0.2269, 0.0748, 0.0314], ["I", "4e", 0.472, 0.1355, 0.2815]], "relaxed_in": "r²SCAN+rVV10", "starting_structure": "a measured one from the Crystallography Open Database"}, "values": {"refractive_index_at_long_wavelengths": 2.04, "electronic_permittivity": 4.15, "refractive_index_at_589_nm": 2.24, "refractive_index_at_589_nm_by_polarisation": {"at 37° from a": 2.18, "along b": 2.24, "at 46° from c": 2.3}, "birefringence_at_long_wavelengths": 0.122, "birefringence_at_589_nm": 0.121, "abbe_number": null, "onset_of_direct_absorption_at_1_per_μm_eV": 2.04, "onset_above_band_gap_eV": 0.01, "onset_of_direct_absorption_at_10_per_μm_eV": 2.8, "direct_absorption_at_589_nm_per_μm": 1.6, "efficiency_of_an_ideal_solar_cell_0.5_μm_thick_by_direct_absorption_percent": 20.5}, "ground_state": {"method": "r²SCAN+rVV10", "program": "dft", "energy_above_hull_meV_per_atom": 65, "magnetic_order": "none"}, "notes_on_the_results": {"notes": ["Every transition is moved up by 0.29 eV, which without the coupling would make the least direct gap 2.88 eV, as in HSE06. The coupling narrows r²SCAN's least direct gap by 0.84 eV, to 1.75 eV, which the shift makes 2.04 eV. It narrows r²SCAN's band gap by 0.83 eV, and the same change turns the 2.87 eV in HSE06 into 2.03 eV.", "The absorption at 589 nm is rough: near that height above the edge, a sum on this k-mesh without the coupling is up to 30% off the converged absorption. The absorption that is given below without the coupling is the converged one.", "Some polarisation reaches 1 per μm at 2.04 eV, and at 2.34 eV all of them do, a spread of 0.30 eV. The first polarisation lies along c and the last nearly perpendicular to the bc plane, 89° apart.", "Up to 9 eV, the mean ε₂, smoothed by 0.1 eV, has peaks of 2.9 at 4.2 eV and 5.0 at 7.4 eV.", "Light of 589 nm lies above the direct gap, so the index there is the real part of a complex one, which we haven't tested and which can change fast with the wavelength. The mean index rises by 0.0560 from 656 to 486 nm, for an Abbe number of 22.2, which doesn't count, since the crystal absorbs at or near those wavelengths.", "Sunlight (AM1.5G) offers 13.9 mA/cm² above the band gap of 2.03 eV, of which a film 500 nm thick on a mirror, with no reflection at its front, absorbs 12.9. With only the radiative loss of a perfect absorber with that gap, a film's efficiency would be 20.5%.", "Without the coupling, by the same functional and shift, absorption would reach 1 per μm at 2.88 eV, which is 0.01 eV above its band gap of 2.87 eV; the spread between polarisations would be 0.51 eV; the index at 589 nm would be 2.11; the Abbe number would be 9.6; a film's efficiency would be 5.8%.", "The remaining notes are on the crystal's structure and ground state.", "The ground state's band edges weren't searched for again with spin–orbit coupling, so its gap with that may be too wide."]}, "run_times": {"this_property": ["r²SCAN single point, 2 runs (66 atoms): 9 s (12 k-points) and 20 s (48 k-points) on 16 vCPUs (AMD EPYC).", "r²SCAN single point with band energies, 2 runs (66 atoms, 12 k-points): 15 s (bands at 10 k-points) and 34 s (bands at 43 k-points) on 16 vCPUs (AMD EPYC).", "HSE06 single point with band energies (66 atoms, 4 k-points, bands at 6 k-points): 47 s on 32 vCPUs (AMD EPYC).", "r²SCAN+SOC single point with band energies (66 atoms, 12 k-points, with a search for the band edges over many further k-points): 60 s on 16 vCPUs (AMD EPYC).", "r²SCAN+SOC single point with independent-particle optics (66 atoms, 12 k-points, 96-point k-mesh for the optics, 762 bands): 12 min on 16 vCPUs (AMD EPYC).", "r²SCAN single point with independent-particle optics, 2 runs (66 atoms, 381 bands): 83 s (12 k-points, 96-point k-mesh for the optics) and 95 s (18 k-points, k·p interpolation between the k-points) on 16 vCPUs (AMD EPYC).", "Together these used 5.1 vCPU-hours."]}}